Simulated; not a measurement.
{"material": "amorphous SiO₂/largely crystalline HfO₂ with an oxide layer of 75% Pa and 25% Nb", "family": "dipole layers between amorphous silica and largely crystalline hafnia", "design": {"dopant": "Nb", "codopant": "Pa", "share": 75}, "added_cations_1e14_per_cm2": {"Nb": 1.81, "Pa": 5.44}, "method": "Learned potentials made this structure. NEP89 quenched the two films, and PET-MAD relaxed them, and then, with every mass set to 25 u, melted the middle of the stack at 5000 K, held it at 3200 K for 4.5 ps, cooled it to 1400 K in 9 ps and then to 100 K, and relaxed it. r²SCAN at 500 eV (PAW, Γ point, dipole correction) then relaxed it for up to 12 steps, towards 0.12 eV/Å. Atoms tagged 0 stayed where the potentials put them, and those tagged 2 moved as one body. The undoped stacks' and crystalline oxides' values were calculated beforehand in the DFT code, with the same PAW files. A threshold shift is the vacuum step of a blank, which is the same stack with a layer of HfO₂, less this stack's.", "check_against_measurements": "This method missed its check: for six elements, differences between mean shifts were 0.32 V off, where 0.25 was allowed and predicting no change gives 0.44. That supports a large change's direction, and not its size. The other quantities are unchecked. No measured shift was compared for Nb. No measured shift was compared for Pa.", "limits": "There is no silicon channel, gate metal or fixed charge, and the layer was put at the interface by hand. The potentials have no explicit long-range electrostatics. PET-MAD's energies favour large dipoles more than r²SCAN's do, so it probably exaggerates differences between layers. The slab's free faces can set its gap. The melt's height is fixed by an assumed volume for each oxide, which the added thickness mostly repeats.", "note": "This is one small glass. Its step scatters from glass to glass by 0.6 to 1.2 V, depending on the layer, so only the mean of many is a prediction. A state's shares are as the DFT code divides it among the atoms, and another division would give other shares.", "zero_of_the_shifts": "The blank only adds HfO₂ to HfO₂, which should shift nothing, yet its vacuum step lies 0.26 ± 0.05 V from that of the stack with no layer, for an unknown cause. So the zero of these shifts is unsure by about that much, and those from the blank were mostly more negative than the measured ones. This layer's mean shift is negative from the blank and positive from the stack with no layer, so the calculation doesn't show which way it moves a threshold.", "threshold_shift_of_all_cells_V": {"mean": -0.155, "standard_error": 0.06, "cells": 128, "mean_from_the_stack_with_no_layer": 0.11}, "r2SCAN": {"vacuum_step_hafnia_less_silica_eV": -1.599, "slab_gap_eV": 3.054, "highest_filled_state_shares": {"Si": 0.01, "O": 0.94, "Hf": 0.02, "Pa": 0.03, "Nb": 0.0}, "lowest_empty_state_shares": {"Si": 0.0, "O": 0.1, "Hf": 0.01, "Pa": 0.88, "Nb": 0.0}, "threshold_shift_V": -0.233, "largest_force_left_eV_per_angstrom": 0.073, "dopants": {"Nb": {"effective_coordination_number": 4.84, "oxygen_bond_angstrom": 1.929, "share_of_its_oxygens_on_Si": 0.3, "share_of_its_oxygens_on_Hf": 0.5}, "Pa": {"effective_coordination_number": 5.76, "oxygen_bond_angstrom": 2.207, "share_of_its_oxygens_on_Si": 0.41, "share_of_its_oxygens_on_Hf": 0.38}}, "Si_O_Si_bridges": 41, "oxygens_on_one_Si": 15, "O_O_bonds": 0}, "structure_from_the_learned_potentials": {"cell_angstrom": [10.5, 10.5, 30.0], "elements": "Si O O O O Si O Si O O O O O O O O Si O O O O Si Si O Si Si Si Si O O O O O O O O O Si O O O Si Si O O O Si O Si Si Si Si O O Si O O O O O O O Si Si O O Si Si O Si O O Hf O O O Hf O O Hf O Hf Hf Hf O O O Hf Hf Hf O O O O O O O O O O O Hf O Hf Hf O O O Hf Hf O Hf O Hf O O O O O Hf Hf O O O O O Hf O O O O Hf Hf O Hf O O O O O O O Hf Hf Pa O Pa O O O Nb Pa O O O O O O O O O O O Pa O O Pa Nb Pa O O O", "tags": "1111100110011010000000000111011101111111110010011001101101101011000000012121111111212112121212121221222211211111112122222122211122122111222212221111111111111111111111111111", "positions_angstrom": [[1.563, 9.785, 11.684], [6.151, 3.869, 11.69], [8.109, 10.098, 12.998], [1.87, 8.218, 11.429], [4.107, 0.283, 10.389], [8.188, 0.898, 6.953], [1.486, 5.811, 5.304], [3.734, 1.17, 11.674], [10.472, 6.416, 11.272], [5.612, 6.841, 7.301], [10.018, 4.666, 8.564], [8.338, 3.423, 10.171], [10.135, 5.444, 13.744], [2.063, 1.444, 7.924], [8.475, 8.952, 10.697], [3.98, 1.221, 5.976], [5.26, 0.381, 6.546], [0.76, 6.857, 7.62], [5.217, 0.581, 8.147], [10.128, 4.132, 6.057], [8.543, 2.496, 7.28], [6.962, 6.324, 8.099], [1.515, 7.2, 6.213], [6.756, 0.891, 6.141], [4.861, 9.972, 9.255], [1.551, 6.644, 11.143], [9.703, 2.61, 10.614], [9.456, 0.57, 12.895], [9.312, 0.175, 5.979], [5.02, 1.625, 12.542], [8.157, 5.481, 11.797], [4.202, 3.892, 13.619], [3.102, 7.544, 6.427], [0.248, 10.138, 12.563], [6.634, 2.855, 14.231], [2.806, 0.041, 12.507], [6.216, 9.394, 9.872], [0.712, 9.295, 16.145], [1.456, 10.43, 10.199], [10.377, 1.779, 9.355], [6.707, 5.473, 9.521], [5.534, 3.132, 13.029], [1.259, 4.335, 6.018], [4.125, 8.691, 8.562], [1.828, 5.944, 9.703], [7.865, 5.227, 7.234], [2.407, 1.551, 6.294], [6.28, 7.463, 17.45], [9.445, 6.166, 12.489], [0.943, 5.465, 8.441], [9.067, 4.085, 7.313], [7.693, 9.152, 9.278], [2.153, 2.336, 14.362], [0.387, 9.993, 7.843], [7.981, 8.651, 12.233], [5.498, 0.05, 14.715], [1.448, 0.438, 5.598], [9.133, 1.494, 11.639], [8.704, 6.059, 16.501], [7.754, 7.709, 8.532], [0.257, 3.489, 11.471], [8.077, 10.421, 8.298], [7.316, 4.561, 10.773], [6.463, 7.406, 14.19], [0.643, 8.482, 5.661], [5.111, 9.277, 6.222], [0.287, 9.986, 6.22], [4.492, 8.036, 7.105], [2.027, 2.975, 5.56], [0.948, 0.635, 8.845], [1.867, 4.512, 7.521], [2.846, 2.477, 11.424], [8.437, 9.686, 23.157], [9.532, 3.399, 18.7], [4.556, 9.679, 24.643], [6.002, 2.908, 20.503], [10.078, 0.957, 20.568], [6.224, 1.015, 18.985], [8.787, 0.891, 18.988], [2.384, 6.168, 18.908], [1.239, 0.644, 16.207], [4.796, 7.82, 20.625], [0.602, 0.925, 24.254], [2.17, 9.639, 19.304], [7.322, 0.937, 22.874], [9.162, 6.127, 20.912], [9.049, 7.675, 12.925], [5.854, 0.932, 24.268], [8.511, 8.103, 16.728], [3.194, 6.17, 23.163], [3.463, 9.652, 21.049], [1.748, 9.672, 24.682], [5.931, 6.205, 20.421], [4.557, 6.174, 24.645], [6.955, 4.12, 17.951], [1.749, 6.17, 24.682], [1.779, 3.087, 17.404], [7.002, 6.186, 24.696], [1.752, 2.671, 24.681], [8.798, 8.27, 18.794], [4.607, 4.43, 22.68], [0.605, 7.923, 24.259], [4.603, 0.927, 22.682], [0.604, 4.422, 24.258], [2.186, 2.742, 19.473], [4.048, 9.517, 16.752], [4.56, 2.682, 24.637], [5.264, 4.739, 16.044], [7.502, 2.61, 19.097], [9.91, 7.995, 20.509], [0.742, 2.578, 20.947], [4.821, 0.949, 20.496], [3.674, 4.324, 18.918], [10.014, 4.273, 20.539], [9.85, 0.937, 22.67], [3.517, 2.68, 21.05], [9.854, 7.931, 22.675], [4.607, 7.922, 22.685], [9.807, 9.686, 24.628], [5.853, 4.432, 24.27], [8.44, 6.186, 23.163], [1.305, 4.68, 19.818], [7.325, 7.934, 22.877], [7.002, 2.683, 24.69], [6.999, 9.684, 24.687], [8.642, 9.71, 21.006], [4.853, 4.546, 20.567], [5.933, 9.496, 20.438], [2.076, 0.922, 22.866], [9.808, 6.18, 24.636], [8.62, 2.694, 20.986], [8.438, 2.687, 23.159], [3.193, 9.673, 23.164], [1.371, 9.025, 17.606], [7.461, 9.857, 19.171], [3.394, 6.172, 20.982], [9.851, 4.434, 22.674], [2.08, 7.921, 22.873], [7.324, 4.439, 22.879], [2.076, 4.422, 22.868], [9.64, 9.878, 16.298], [9.81, 2.682, 24.63], [5.855, 7.93, 24.272], [3.192, 2.674, 23.16], [3.229, 0.326, 15.194], [6.529, 8.015, 12.647], [10.323, 2.053, 17.045], [0.87, 1.107, 18.894], [9.336, 1.267, 14.339], [1.166, 7.51, 19.779], [4.624, 7.721, 16.763], [7.341, 0.466, 15.255], [7.453, 8.413, 15.026], [7.272, 9.834, 17.153], [4.988, 7.542, 14.882], [0.67, 9.761, 20.66], [9.843, 3.854, 15.902], [4.176, 1.951, 16.181], [7.976, 2.042, 16.695], [1.865, 9.209, 14.933], [3.392, 6.309, 17.065], [10.462, 7.709, 15.841], [0.928, 5.756, 17.444], [7.36, 4.374, 15.903], [1.855, 5.019, 15.015], [3.664, 7.995, 18.961], [1.929, 3.823, 12.893], [0.141, 5.708, 15.816], [3.425, 3.904, 16.073], [2.4, 5.741, 12.169], [3.35, 0.921, 19.155], [6.991, 5.885, 14.353]]}, "structure_after_r2SCAN": {"cell_angstrom": [10.5, 10.5, 30.0], "elements": "Si O O O O Si O Si O O O O O O O O Si O O O O Si Si O Si Si Si Si O O O O O O O O O Si O O O Si Si O O O Si O Si Si Si Si O O Si O O O O O O O Si Si O O Si Si O Si O O Hf O O O Hf O O Hf O Hf Hf Hf O O O Hf Hf Hf O O O O O O O O O O O Hf O Hf Hf O O O Hf Hf O Hf O Hf O O O O O Hf Hf O O O O O Hf O O O O Hf Hf O Hf O O O O O O O Hf Hf Pa O Pa O O O Nb Pa O O O O O O O O O O O Pa O O Pa Nb Pa O O O", "tags": "1111100110011010000000000111011101111111110010011001101101101011000000012121111111212112121212121221222211211111112122222122211122122111222212221111111111111111111111111111", "positions_angstrom": [[1.514, 9.729, 11.656], [6.078, 3.846, 11.622], [8.044, 10.019, 12.923], [1.852, 8.176, 11.419], [4.017, 0.233, 10.338], [8.188, 0.898, 6.953], [1.486, 5.811, 5.304], [3.652, 1.135, 11.591], [10.443, 6.406, 11.159], [5.612, 6.841, 7.301], [10.018, 4.666, 8.564], [8.255, 3.355, 10.099], [10.104, 5.343, 13.583], [2.063, 1.444, 7.924], [8.501, 8.925, 10.655], [3.98, 1.221, 5.976], [5.26, 0.381, 6.546], [0.76, 6.857, 7.62], [5.217, 0.581, 8.147], [10.128, 4.132, 6.057], [8.543, 2.496, 7.28], [6.962, 6.324, 8.099], [1.515, 7.2, 6.213], [6.756, 0.891, 6.141], [4.861, 9.972, 9.255], [1.534, 6.607, 11.116], [9.625, 2.563, 10.554], [9.389, 0.506, 12.825], [9.312, 0.175, 5.979], [4.97, 1.581, 12.395], [8.13, 5.42, 11.694], [4.106, 3.788, 13.54], [3.102, 7.544, 6.427], [0.2, 10.095, 12.534], [6.555, 2.723, 14.102], [2.77, -0.009, 12.459], [6.225, 9.422, 9.884], [0.598, 9.1, 15.88], [1.416, 10.409, 10.197], [10.349, 1.76, 9.317], [6.658, 5.453, 9.484], [5.446, 3.074, 12.927], [1.259, 4.335, 6.018], [4.125, 8.691, 8.562], [1.864, 5.926, 9.684], [7.865, 5.227, 7.234], [2.407, 1.551, 6.294], [6.113, 7.357, 17.206], [9.413, 6.114, 12.357], [0.943, 5.465, 8.441], [9.067, 4.085, 7.313], [7.691, 9.155, 9.26], [2.071, 2.154, 14.16], [0.387, 9.993, 7.843], [7.936, 8.566, 12.144], [5.344, -0.042, 14.507], [1.448, 0.438, 5.598], [9.066, 1.426, 11.571], [8.593, 5.911, 16.285], [7.754, 7.709, 8.532], [0.163, 3.45, 11.415], [8.077, 10.421, 8.298], [7.253, 4.511, 10.698], [6.326, 7.256, 13.974], [0.643, 8.482, 5.661], [5.111, 9.277, 6.222], [0.287, 9.986, 6.22], [4.492, 8.036, 7.105], [2.027, 2.975, 5.56], [0.948, 0.635, 8.845], [1.867, 4.512, 7.521], [2.746, 2.421, 11.327], [8.337, 9.463, 22.842], [9.47, 3.158, 18.421], [4.456, 9.456, 24.328], [5.889, 2.692, 20.221], [9.964, 0.746, 20.264], [6.114, 0.809, 18.717], [8.69, 0.683, 18.667], [2.258, 5.991, 18.671], [1.121, 0.444, 15.997], [4.694, 7.607, 20.312], [0.502, 0.702, 23.939], [2.039, 9.455, 19.022], [7.222, 0.714, 22.559], [9.05, 5.913, 20.603], [9.003, 7.6, 12.856], [5.754, 0.709, 23.952], [8.397, 7.949, 16.446], [3.094, 5.947, 22.848], [3.347, 9.428, 20.736], [1.647, 9.449, 24.366], [5.815, 5.989, 20.12], [4.456, 5.951, 24.33], [6.911, 4.036, 17.826], [1.649, 5.946, 24.366], [1.578, 2.885, 17.15], [6.902, 5.963, 24.38], [1.651, 2.448, 24.366], [8.672, 8.076, 18.494], [4.506, 4.207, 22.364], [0.504, 7.7, 23.943], [4.502, 0.704, 22.367], [0.503, 4.199, 23.942], [2.048, 2.516, 19.192], [3.887, 9.377, 16.503], [4.459, 2.459, 24.321], [5.232, 4.512, 15.948], [7.399, 2.412, 18.819], [9.782, 7.784, 20.206], [0.629, 2.364, 20.667], [4.703, 0.737, 20.198], [3.561, 4.075, 18.553], [9.914, 4.071, 20.239], [9.749, 0.714, 22.355], [3.41, 2.477, 20.735], [9.754, 7.708, 22.359], [4.506, 7.699, 22.37], [9.706, 9.463, 24.313], [5.753, 4.209, 23.954], [8.34, 5.963, 22.848], [1.219, 4.471, 19.571], [7.224, 7.711, 22.562], [6.902, 2.46, 24.374], [6.899, 9.46, 24.371], [8.524, 9.507, 20.696], [4.754, 4.326, 20.242], [5.818, 9.277, 20.144], [1.976, 0.699, 22.551], [9.708, 5.957, 24.321], [8.512, 2.48, 20.678], [8.338, 2.464, 22.843], [3.092, 9.45, 22.849], [1.214, 8.794, 17.352], [7.35, 9.664, 18.897], [3.294, 5.948, 20.653], [9.751, 4.211, 22.358], [1.98, 7.698, 22.558], [7.224, 4.216, 22.564], [1.976, 4.199, 22.553], [9.522, 9.698, 16.015], [9.71, 2.459, 24.315], [5.755, 7.706, 23.957], [3.092, 2.451, 22.844], [3.095, 0.228, 14.974], [6.477, 7.883, 12.441], [10.194, 1.826, 16.758], [0.766, 0.882, 18.616], [9.248, 1.207, 14.27], [1.057, 7.312, 19.53], [4.463, 7.583, 16.519], [7.178, 0.35, 15.071], [7.279, 8.299, 14.81], [7.167, 9.699, 16.88], [4.835, 7.406, 14.637], [0.546, 9.549, 20.377], [9.673, 3.7, 15.689], [3.994, 1.829, 16.037], [7.784, 1.937, 16.508], [1.773, 9.043, 14.708], [3.289, 6.082, 16.8], [10.341, 7.523, 15.565], [0.803, 5.602, 17.246], [7.298, 4.21, 15.755], [1.731, 4.78, 14.885], [3.548, 7.798, 18.642], [1.844, 3.735, 12.802], [0.014, 5.53, 15.613], [3.345, 3.827, 16.052], [2.312, 5.687, 12.182], [3.238, 0.711, 18.869], [6.852, 5.746, 14.205]]}, "run_times": ["melt and quench of 2 cells with the learned potential PET-MAD, 64 runs (172 atoms): 2,257 to 5,533 s each on 4 vCPUs (AMD EPYC, Intel Xeon).", "r²SCAN relaxation, 128 runs (172 atoms): 308 to 2,374 s each on 16 vCPUs (AMD EPYC, Intel Xeon).", "HSE06 single point, 4 runs (172 atoms): 555 to 691 s each on 16 vCPUs (AMD EPYC)."]}